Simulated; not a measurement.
{"formula": "YMn2O5", "space_group": "Pbam", "property": "surface energy and band edges", "of": {"face": "(1 1 0)", "terminations": ["Mn, with 2 O at 0.24 Å and Y at 0.39 Å beneath it as cut", "2 O, with Mn at 0.69 Å beneath it as cut"]}, "method": {"name": "r²SCAN+U (U = 1.7 eV on Mn) on a slab, with HSE06 for the band edges that are marked so", "program": "dft"}, "notes": ["The cut breaks 12.6 Y–O (2.32 to 2.47 Å) and 7.9 Mn–O (1.91 to 2.03 Å) bonds per nm², for the two new faces together.", "The slab's two sides differ, so its energy and stress are their means, and any pair of numbers is in the order of the terminations.", "The slab is bare and stoichiometric. A learned potential (PET-OMat) chose its cut and starting positions, from which r²SCAN+U relaxed it, with its middle held.", "The remaining notes are on the crystal's structure and ground state.", "In our tests on oxides, the gap in r²SCAN with a U missed measured ones by 0.5 eV on average, and was about as often too wide as too narrow.", "r²SCAN+U can choose the wrong magnetic order, or give one to a crystal that really has none."], "caution": "Some of these results are doubtful; see the notes after them.", "structure": {"cell": {"a": 7.266, "b": 8.49, "c": 5.686}, "sites": [["Y", "4g", 0.1379, 0.3288, 0], ["Mn", "4e", 0, 0, 0.2548], ["Mn", "4h", 0.0873, 0.6507, 0.5], ["O", "4f", 0, 0.5, 0.2713], ["O", "4g", 0.1624, 0.056, 0], ["O", "4h", 0.1512, 0.0675, 0.5], ["O", "8i", 0.1053, 0.794, 0.2428]], "relaxed_in": "r²SCAN+U (U = 1.7 eV on Mn)", "starting_structure": "a calculated one from the Materials Project", "slab": {"atoms": 192, "thickness_A": 16.6, "surface_cell": {"a": 5.69, "b": 22.35, "gamma": 90.0}}}, "values": {"mean_surface_energy_J_per_m2": null, "ionisation_energy_eV": null, "electron_affinity_eV": null}, "ground_state": {"method": "r²SCAN+U", "program": "dft", "energy_above_hull_meV_per_atom": 0, "magnetic_order": "antiferromagnetic"}, "notes_on_the_results": {"notes": ["The slab, or the cell that it's set against, may not have kept the crystal's state of spins and orbitals, since the slab has under a quarter of that cell's gap. So its figures are unreliable, and none is given as a value.", "In the slab's middle, the orbitals that have a U started from the crystal's own filling. Near its faces they went on from a thinner slab's, which had started from that too. The free atoms were slightly shaken. Some or all of the outer Mn ions ended in another filling than the crystal's. The outer ions' other fillings weren't searched, and one may lie lower."], "on_the_method": {"known_error": "None applies, since it gives no value."}}, "run_times": {"this_property": ["The learned potential PET-OMat, first guess at the structure, which DFT may not use (64 atoms): 12 s on 4 vCPUs (AMD EPYC).", "The learned potential PET-OMat, screening and relaxations of candidate slabs, 5 runs: from 38 s (at most 96 atoms) to 12 min (at most 200 atoms, 8 faces) on 16 vCPUs, summing to 19 min.", "r²SCAN+U relaxation in a fixed cell, 13 runs (spin-polarised): from 77 s (64 atoms, 9 k-points, cell with vacuum, 6 steps) to 18 min (128 atoms, 16 k-points, cell with vacuum, 7 steps) on 16 vCPUs, summing to 1.7 h.", "r²SCAN+U single point, 24 runs (spin-polarised): from 22 s (64 atoms, 20 k-points) to 16 min (192 atoms, 10 k-points, cell with vacuum) on 16 vCPUs, summing to 2.2 h.", "r²SCAN+U single point, 5 runs (spin-polarised, cell with vacuum): from 24 min (128 atoms, 80 k-points) to 36 min (192 atoms, 30 k-points) on 32 vCPUs (Intel Xeon), summing to 2.5 h.", "r²SCAN+U single point with band energies, 5 runs (spin-polarised): from 34 s (64 atoms, 12 k-points, bands at 1 k-point) to 50 min (192 atoms, 10 k-points, bands at 14 k-points, cell with vacuum) on 16 vCPUs, summing to 1.9 h.", "HSE06 single point with band energies (64 atoms, 8 k-points, bands at 3 k-points, spin-polarised): 2.4 min on 32 vCPUs (AMD EPYC).", "HSE06 single point, 3 runs (128 atoms, 3 k-points, spin-polarised, cell with vacuum): 2.0 to 3.8 h each on 32 vCPUs, summing to 7.9 h.", "HSE06 single point, unfinished (64 atoms, 9 k-points, spin-polarised, cell with vacuum): 20 h on 16 vCPUs (AMD EPYC).", "Together these used 752 vCPU-hours.", "These runs were for 7 cuts of its faces together."]}}